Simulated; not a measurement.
{"formula": "Ag2PdO2", "space_group": "Immm", "property": "Seebeck coefficient against doping and temperature", "of": {"carriers": "holes"}, "method": {"name": "Boltzmann equation at a constant relaxation time, on r²SCAN's bands with spin–orbit coupling", "program": "The DFT code and BoltzTraP2 26.3.1", "known_error": "In our tests on 18 doped crystals with gaps under 1 eV in r²SCAN, it missed 76 measured coefficients by 24 μV/K in the median, and nine in ten by under 100."}, "notes": ["BoltzTraP2 interpolated the bands from 408 k-points that symmetry leaves distinct, and misses further points near the edges by about 1 meV.", "The undoped values hang on the gap, and the coefficient above all on the assumption that electrons and holes have the same relaxation time.", "Each mass is that of one parabolic band with as many holes and the same conductivity or Seebeck coefficient. Those are of the holes alone, and count the undoped crystal's own among them.", "While one sign of carrier conducts, the coefficient depends on how the relaxation time changes with energy, and not on its length. The second set of values has scattering in proportion to the density of states, which in doped crystals missed measurements by more, nearly always falling short, and sometimes had the wrong sign.", "Doping only moves the Fermi level in the static crystal's bands, which is crude at 10²¹ per cm³. Phonon drag and polarons are left out, and whether the crystal can be so doped or so heated isn't calculated.", "The remaining notes are on the crystal's structure and ground state.", "r²SCAN puts Cu's and Ag's filled d levels too high, so such a compound's gap is typically 0.8 to 1.5 eV too narrow, and can close."], "caution": "Some of these results are doubtful; see the notes after them.", "structure": {"cell": {"a": 3.01, "b": 4.554, "c": 9.938}, "sites": [["Ag", "4i", 0, 0, 0.3576], ["Pd", "2a", 0, 0, 0], ["O", "4j", 0.5, 0, 0.1392]], "relaxed_in": "r²SCAN", "starting_structure": "a measured one from the Crystallography Open Database"}, "values": {"net_doping_per_cm3": [1e+18, 1e+19, 1e+20, 1e+21], "seebeck_coefficient_microvolt_per_K": {"300 K": [476, 391, 200, 67], "600 K": [-35, 102, 279, 132], "900 K": [-63, -40, 154, 178]}, "seebeck_coefficient_with_scattering_by_density_of_states_microvolt_per_K": {"300 K": [150, 346, 160, 8], "600 K": [-198, -138, 177, 54], "900 K": [-167, -162, -64, 88]}, "seebeck_coefficient_by_axis_microvolt_per_K": {"a": {"300 K": [523, 384, 191, 48], "600 K": [72, 192, 261, 99], "900 K": [-10, 13, 174, 137]}, "b": {"300 K": [417, 401, 211, 90], "600 K": [-80, 60, 308, 171], "900 K": [-60, -37, 178, 222]}, "c": {"300 K": [-76, 565, 376, 117], "600 K": [-261, -171, 334, 186], "900 K": [-191, -179, 15, 210]}}, "conductivity_over_relaxation_time_1e18_per_ohm_m_s": {"300 K": [0.045, 0.39, 3.7, 28], "600 K": [0.83, 0.85, 3.1, 24], "900 K": [3.5, 3.5, 3.9, 21]}, "conductivity_over_relaxation_time_by_axis_1e18_per_ohm_m_s": {"a": {"300 K": [0.098, 0.87, 8.2, 51], "600 K": [1.2, 1.4, 6.0, 40], "900 K": [4.8, 4.8, 6.1, 31]}, "b": {"300 K": [0.034, 0.27, 2.7, 24], "600 K": [0.83, 0.8, 2.6, 24], "900 K": [3.7, 3.6, 4.0, 24]}, "c": {"300 K": [0.0048, 0.019, 0.25, 7.7], "600 K": [0.43, 0.34, 0.6, 7.3], "900 K": [2.0, 1.9, 1.5, 6.9]}}, "undoped_seebeck_coefficient_microvolt_per_K": {"300 K": -13, "600 K": -50, "900 K": -65}, "undoped_seebeck_coefficient_with_scattering_by_density_of_states_microvolt_per_K": {"300 K": -346, "600 K": -202, "900 K": -168}, "undoped_seebeck_coefficient_by_axis_microvolt_per_K": {"a": {"300 K": 215, "600 K": 57, "900 K": -12}, "b": {"300 K": -168, "600 K": -94, "900 K": -63}, "c": {"300 K": -512, "600 K": -267, "900 K": -193}}, "undoped_conductivity_over_relaxation_time_1e18_per_ohm_m_s": {"300 K": 0.025, "600 K": 0.84, "900 K": 3.5}, "undoped_conductivity_over_relaxation_time_by_axis_1e18_per_ohm_m_s": {"a": {"300 K": 0.04, "600 K": 1.2, "900 K": 4.8}, "b": {"300 K": 0.025, "600 K": 0.85, "900 K": 3.7}, "c": {"300 K": 0.011, "600 K": 0.44, "900 K": 2.1}}, "undoped_carriers_of_each_sign_per_cm3": {"300 K": 2.9e+17, "600 K": 1.1e+19, "900 K": 5.1e+19}, "fermi_level_below_the_valence_band_top_eV": {"300 K": [-0.12, -0.06, 0.01, 0.14], "600 K": [-0.17, -0.15, -0.05, 0.11], "900 K": [-0.19, -0.19, -0.13, 0.06]}, "conductivity_mass_in_electron_masses": {"300 K": [0.73, 0.73, 0.76, 1.0], "600 K": [0.93, 0.93, 0.95, 1.2], "900 K": [1.2, 1.2, 1.2, 1.4]}, "seebeck_mass_in_electron_masses": {"300 K": [2.1, 2.1, 2.1, 2.3], "600 K": [2.2, 2.2, 2.3, 2.6], "900 K": [2.5, 2.5, 2.5, 2.7]}, "highest_power_factor_over_relaxation_time_1e10_W_per_m_K2_s": {"300 K": 16, "600 K": 41, "900 K": 65}, "doping_at_that_power_factor_per_cm3": {"300 K": 2e+20, "600 K": 1e+21, "900 K": 1e+21}, "seebeck_coefficient_at_that_power_factor_microvolt_per_K": {"300 K": 153, "600 K": 132, "900 K": 178}, "gap_of_these_bands_eV": 0.25}, "ground_state": {"method": "r²SCAN", "program": "dft", "energy_above_hull_meV_per_atom": 33, "magnetic_order": "none"}, "notes_on_the_results": {"notes": ["The undoped crystal's own electrons and holes change the coefficient by 10 μV/K or more up to 10¹⁸ per cm³ at 300 K, up to 10²⁰ at 600 K and up to 10²⁰ at 900 K, and the second set's often at heavier doping and lower temperature too. Those values, of which some even have their sign reversed, hang on the gap, and on giving electrons and holes the same relaxation time. r²SCAN usually makes a gap too narrow. HSE06 gives these bands a gap of 1.10 eV.", "The bands have a gap of 0.25 eV, against a gap of 0.26 eV without spin–orbit coupling.", "Within 0.3 eV of their top, the valence bands have maxima at the zone-boundary point k = (0.5, 0.5, 0.5) (one valley), at a point near k = (0, 0.51, 0.01) (2 valleys, 0.06 eV lower) and at a point near k = (0.18, 0.5, 0.5) (4 valleys, 0.17 eV lower). Here k is in the reciprocal axes of the conventional cell. Valleys with a barrier of under 15 meV between them count as one.", "The values without an axis are for grains of all orientations side by side. It can conduct under 5% as well along c as it does at best, so the coefficient there is of little use, and a few carriers of the other sign can set it.", "The highest power factor is sought among the dopings of 10¹⁷ to 10²¹ per cm³ that give the coefficient the carriers' own sign, and leave the Fermi level within 0.5 eV of the gap. At 600 and 900 K it is still rising at one of those limits."]}, "run_times": {"this_property": ["r²SCAN+SOC single point with band energies, 3 runs (5 atoms, 320 k-points): from 12 s (bands at 154 k-points) to 33 s (bands at 194 k-points) on 16 vCPUs, summing to 58 s.", "BoltzTraP2, band interpolation and Boltzmann transport (5 atoms, 4 bands, 408 irreducible k-points): 6 s on 4 vCPUs (AMD EPYC).", "BoltzTraP2, band interpolation and search for valleys (5 atoms, 4 bands, 408 irreducible k-points): 5 s on 4 vCPUs (AMD EPYC).", "Together these used 16 vCPU-minutes."]}}